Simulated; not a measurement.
{"step": "chain-C6* → 2 CCC*", "abbreviations": {"chain-C6": "a chain of bare carbon atoms, C6"}, "face": "PtSi(011)", "about": "Part of a survey of atoms and small clusters of C, B, Si and P, some with N or O, which a precursor or co-reactant might leave in the thermal atomic layer deposition of PtSi on itself. The slab was cut from the crystal at rev-vdW-DF2's lattice (a = 5.657, b = 3.626, c = 5.967 Å), and is 8.2 Å thick, with its lowest 50% of atoms held and Si outermost. In rev-vdW-DF2 it had the lowest surface energy of 37 endings of 9 low-index faces that aren't polar, each in its smallest cell, at chemical potentials midway between those of the film's equilibria with its two neighbouring solids. In rev-vdW-DF2's tests of this slab with Cl, CO and an adatom, a finer k-mesh than the energies' moved an energy of adsorption by up to 0.02 eV (1.4%), and more held layers by 0.11 eV (9.7%), where the percentages are of those energies' mean size.", "method": "Plane-wave PAW DFT in our DFT code. rev-vdW-DF2 made the structures and vibrations, from starts that learned potentials proposed, and r²SCAN+rVV10, optB88-vdW and RPBE are single points on those structures. optB88-vdW is close kin to rev-vdW-DF2, so their agreement shows little, and RPBE has no dispersion, so it binds large fragments too weakly. A star marks what is adsorbed. Each fragment is alone in its cell on a clean face, where a film that grows is crowded and rough. Energies are electronic, with no zero-point energy unless they say so. The slab is Pt48Si48, with its lowest 48 atoms held, in a cell of 1.58 nm² by 22.5 Å, with a dipole correction. Its k-mesh is 2×2 shifted for structures and 2×2 shifted for energies, which are extrapolated from a Gaussian smearing of 0.2 eV. Each energy had a search for lower electronic states. rev-vdW-DF2's also tested for a magnet, and the other methods have spin only where it found one. Wavenumbers are with the slab held still, so by the reduced mass the stretch of a bond to one of its atoms is too low, by up to about half where that atom is much the lighter. Reactants and products are each at their lowest found, and apart, from runs that aren't among those timed here. Atoms count as bonded within 1.22 times the sum of their covalent radii plus 0.1 Å, and hollows of different stacking aren't told apart.", "search": "The learned potential PET-MAD began 18 scans and 40 guesses with the bonds half made, and refined the lowest, which it also tried at 24 other places. Another learned potential climbed from 32 copies of the lowest tops. DFT tried 2 of the lowest paths, and a lower one may exist. Moves between sites and conformers are taken to be faster than the step. One calculator jumped between all these structures, which is the likely cause of any warning on its trajectory's energy.", "known_errors": ["Against 15 barriers of small molecules on Ru, Rh, Ir and NiAl, derived from measurements (three are those of functionals that match molecular beams, one of them RPBE), the mean absolute error was 0.41 eV (46% of the mean size) in rev-vdW-DF2, 0.50 (55%) in r²SCAN+rVV10, 0.35 (39%) in optB88-vdW and 0.16 (18%) in RPBE. On average rev-vdW-DF2 put the 7 from the gas 0.56 eV (77%) too low, the 5 splittings on the surface 0.29 eV (31%) too low and the 3 recombinations 0.28 eV (22%) too high. In rev-vdW-DF2, 29 differences between them of over 0.2 eV (0.87 on average) were 58% off, and 86% had the right sign. So rev-vdW-DF2 missed our pass mark (0.2 eV and 25%, with differences under 50% off and 85% right in sign). RPBE met it. Trends between faces are barely tested. No measured case had a halogen, a precursor or a large ligand, or was on Mo or a silicide.", "No measured case had B, Si, P, a bare cluster or a C–C scission, and the error in an energy of formation grows with each atom.", "A random 162 steps were searched again on PET-MAD alone, about three times as hard and from another seed. In rev-vdW-DF2 its top was over 0.1 eV lower (about 14% of a typical barrier) in 24, and that much higher in 11. Only 10 of the lower ones were converged saddles that lead to the products, and those were at most 0.5 eV lower.", "As a test of the program alone, VASP made r²SCAN+rVV10 single points on the same structures for 1099 steps of smaller fragments without spin. Its barriers differed from our DFT code's by a mean 0.004 eV (0.6% of their mean size), and by at most 0.03."], "outcome": "The top is a saddle that was converged on DFT's forces, with a negative curvature along its mode. DFT relaxations from its two sides gave the structures before and after it. Those could stop at 0.05 eV/Å, so either may be a shelf and no true minimum.", "top_above_the_reactants_eV": {"rev-vdW-DF2": 1.89, "r²SCAN+rVV10": 2.11, "optB88-vdW": 1.96, "RPBE": 2.6, "range": "0.71 eV, 33% of their mean size (0.22 eV without RPBE)"}, "reaction_energy_eV": {"rev-vdW-DF2": 1.21, "r²SCAN+rVV10": 1.16, "optB88-vdW": 1.31, "RPBE": 1.87, "range": "0.71 eV, 51% of their mean size (0.15 eV without RPBE)", "signs": "agree"}, "rates": {"about": "By transition-state theory, at kT/h over the highest in free energy of the top and the two sides, with no tunnelling, diffusion or count of equivalent paths. Where two fragments meet, a constant is per site, and is to be multiplied by both coverages. The adsorbate's atoms vibrate harmonically on a rigid slab, with imaginary modes and those under 50 cm⁻¹ raised to that, which understates the entropy of what is loosely bound.", "°C": [200, 300, 400], "forward": {"rev-vdW-DF2_zero_point_change_to_the_top_eV": -0.09, "rev-vdW-DF2_prefactor_over_the_top_at_300_°C_per_s": "4.0e+11", "log10_rate_constant_per_s": {"rev-vdW-DF2": [-7.6, -4.3, -1.9], "r²SCAN+rVV10": [-9.9, -6.1, -3.5], "optB88-vdW": [-8.3, -4.8, -2.4], "RPBE": [-15.2, -10.5, -7.2], "range": [7.6, 6.2, 5.3], "range_without_RPBE": [2.3, 1.8, 1.6]}}, "backward": {"rev-vdW-DF2_zero_point_change_to_the_top_eV": -0.03, "rev-vdW-DF2_prefactor_over_the_top_at_300_°C_per_s": "1.2e+13", "log10_rate_constant_per_s": {"rev-vdW-DF2": [6.1, 7.4, 8.3], "r²SCAN+rVV10": [3.4, 5.1, 6.3], "optB88-vdW": [6.5, 7.7, 8.5], "RPBE": [5.6, 6.9, 7.9], "range": [3.1, 2.6, 2.2], "range_without_RPBE": [3.1, 2.6, 2.2]}}}, "in_rev-vdW-DF2": {"apart": {"chain-C6*": "C to 1 Si (×2)", "CCC*": "C to 1 Pt and 1 Si; C to 1 Pt and 2 Si"}, "along_the_path": {"before": {"eV_against_the_top_on_the_structures_mesh": -1.45, "parting_C3–C4_Å": 1.46, "bonded": "C to 1 Si (×2); C to 1 Pt and 1 Si; C to 2 Pt and 1 Si"}, "top": {"eV_against_the_top_on_the_structures_mesh": 0.0, "parting_C3–C4_Å": 2.49, "bonded": "C to 1 Si (×2); C to 1 Pt and 1 Si; C to 2 Pt and 1 Si"}, "after": {"eV_against_the_top_on_the_structures_mesh": -0.42, "parting_C3–C4_Å": 3.56, "bonded": "C to 1 Si (×2); C to 2 Pt and 1 Si (×2)"}}, "at_the_top": {"bonds_to_the_slab_Å": {"C1–Si(s)": [1.83], "C3–Si(s)": [1.88], "C3–Pt(s)": [2.27], "C4–Si(s)": [1.86], "C6–Si(s)": [1.88], "C6–Pt(s)": [2.25, 2.31]}, "own_bonds_Å": {"C1–C2": 1.27, "C2–C3": 1.35, "C4–C5": 1.29, "C5–C6": 1.34}, "bader_charge_e": -3.24, "bader_charges_e": {"C1": -0.67, "C2": -0.23, "C3": -0.72, "C4": -0.62, "C5": -0.2, "C6": -0.79}, "work_function_eV": {"clean": 5.07, "with_it": 5.23}, "d_band_centre_of_the_bonded_atoms_when_clean_eV": -3.44, "largest_move_of_a_slab_atom_Å": 0.32, "wavenumbers_cm-1": "250i 144 210 251 259 306 323 328 436 444 465 473 544 574 1227 1232 1673 1779", "structure_Å": "C1 0.00 0.00 1.32; C2 -0.99 0.80 1.29; C3 -1.87 1.77 0.98; C4 -0.32 3.70 1.28; C5 0.89 3.25 1.17; C6 1.98 2.67 0.66; Si(s) 1.08 -0.65 -0.01; Pt(s) -1.41 2.47 -1.13; Si(s) -3.52 2.26 0.24; Si(s) -1.15 4.75 -0.01; Pt(s) 1.34 1.56 -1.25; Pt(s) 2.80 4.04 -0.94; Si(s) 3.62 1.82 0.31"}}, "notes_on_the_results": {"doubts": ["CCC* moves an atom of the slab by 0.86 Å, so it doesn't simply lie on the face as that was cut."]}, "run_times": ["a search for a fragment's poses with the learned potential PET-MAD (102 atoms): 1,062 s on 16 vCPUs (Intel Xeon).", "a search for a step's saddles with the learned potential PET-MAD (102 atoms): 1,310 s on 16 vCPUs (Intel Xeon).", "rev-vdW-DF2 search for a saddle and its ends in our DFT code, with the learned potential PET-MAD choosing the steps (102 atoms): 2,958 s on 16 vCPUs (Intel Xeon).", "rev-vdW-DF2 relaxation of a slab in our DFT code (96 atoms): 43 s on 16 vCPUs (AMD EPYC).", "rev-vdW-DF2 single point on a slab in our DFT code, with a search for lower electronic states, 3 runs (96 to 102 atoms): 43 to 395 s each on 16 vCPUs (AMD EPYC).", "r²SCAN+rVV10 single point on a slab in our DFT code, with a search for lower electronic states, 2 runs (96 to 102 atoms): 160 to 204 s each on 16 vCPUs (AMD EPYC).", "optB88-vdW single point on a slab in our DFT code, with a search for lower electronic states, 2 runs (96 to 102 atoms): 54 to 117 s each on 16 vCPUs (AMD EPYC, Intel Xeon).", "RPBE single point on a slab in our DFT code, with a search for lower electronic states, 2 runs (96 to 102 atoms): 30 to 36 s each on 16 vCPUs (AMD EPYC).", "searches for saddles and their ends with a learned potential, and not DFT (102 atoms): 27 s on one shared H100.", "rev-vdW-DF2 force constants of an adsorbate by finite differences in our DFT code (102 atoms): 702 s on 16 vCPUs (AMD EPYC)."]}